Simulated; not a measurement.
{"material": "amorphous SiO₂/largely crystalline HfO₂ with an oxide layer of 75% Sc and 25% Be", "family": "dipole layers between amorphous silica and largely crystalline hafnia", "design": {"dopant": "Be", "codopant": "Sc", "share": 75}, "added_cations_1e14_per_cm2": {"Be": 1.81, "Sc": 5.44}, "method": "Learned potentials made this structure. NEP89 quenched the two films, and PET-MAD relaxed them, and then, with every mass set to 25 u, melted the middle of the stack at 5000 K, held it at 3200 K for 4.5 ps, cooled it to 1400 K in 9 ps and then to 100 K, and relaxed it. r²SCAN at 500 eV (PAW, Γ point, dipole correction) then relaxed it for up to 12 steps, towards 0.12 eV/Å. Atoms tagged 0 stayed where the potentials put them, and those tagged 2 moved as one body. The undoped stacks' and crystalline oxides' values were calculated beforehand in the DFT code, with the same PAW files. A threshold shift is the vacuum step of a blank, which is the same stack with a layer of HfO₂, less this stack's.", "check_against_measurements": "This method missed its check: for six elements, differences between mean shifts were 0.32 V off, where 0.25 was allowed and predicting no change gives 0.44. That supports a large change's direction, and not its size. The other quantities are unchecked. No measured shift was compared for Be. Measured with Sc alone, in other stacks: −0.05 V for a whole film of its oxide, with fixed charge taken out (Adachi et al., ECS Transactions 11(4), 157, 2007).", "limits": "There is no silicon channel, gate metal or fixed charge, and the layer was put at the interface by hand. The potentials have no explicit long-range electrostatics. PET-MAD's energies favour large dipoles more than r²SCAN's do, so it probably exaggerates differences between layers. The slab's free faces can set its gap. The melt's height is fixed by an assumed volume for each oxide, which the added thickness mostly repeats.", "note": "This is one small glass. Its step scatters from glass to glass by 0.6 to 1.2 V, depending on the layer, so only the mean of many is a prediction. A state's shares are as the DFT code divides it among the atoms, and another division would give other shares.", "zero_of_the_shifts": "The blank only adds HfO₂ to HfO₂, which should shift nothing, yet its vacuum step lies 0.26 ± 0.05 V from that of the stack with no layer, for an unknown cause. So the zero of these shifts is unsure by about that much, and those from the blank were mostly more negative than the measured ones. This layer's mean shift is negative from the blank and positive from the stack with no layer, so the calculation doesn't show which way it moves a threshold.", "threshold_shift_of_all_cells_V": {"mean": -0.103, "standard_error": 0.061, "cells": 128, "mean_from_the_stack_with_no_layer": 0.162}, "r2SCAN": {"vacuum_step_hafnia_less_silica_eV": -1.9, "slab_gap_eV": 4.32, "highest_filled_state_shares": {"Si": 0.03, "O": 0.95, "Hf": 0.0, "Sc": 0.01, "Be": 0.01}, "lowest_empty_state_shares": {"Si": 0.0, "O": 0.39, "Hf": 0.6, "Sc": 0.01, "Be": 0.0}, "threshold_shift_V": 0.421, "largest_force_left_eV_per_angstrom": 0.103, "dopants": {"Be": {"effective_coordination_number": 3.26, "oxygen_bond_angstrom": 1.582, "share_of_its_oxygens_on_Si": 0.71, "share_of_its_oxygens_on_Hf": 0.0}, "Sc": {"effective_coordination_number": 4.89, "oxygen_bond_angstrom": 2.085, "share_of_its_oxygens_on_Si": 0.4, "share_of_its_oxygens_on_Hf": 0.64}}, "Si_O_Si_bridges": 40, "oxygens_on_one_Si": 16, "O_O_bonds": 0}, "structure_from_the_learned_potentials": {"cell_angstrom": [10.5, 10.5, 28.0], "elements": "Si O Si O O O O O O Si O O Si O O O Si O O O Si O O O Si O O O O O Si O Si Si Si Si Si Si O O O O O Si Si O O O Si O O Si O Si Si O O Si O Si O O O O Si O O O O O Si O O Hf O O O O O O O O Hf Hf O Hf O O Hf O O O O O O O O O Hf Hf Hf Hf Hf Hf Hf O Hf O O O O O Hf Hf Hf Hf O O O Hf O O O Hf O O O Hf O O O O O Hf Hf O O O O Hf O Hf O O Sc Sc O Sc O Be O O O O O Sc O O Sc O O Sc Be", "tags": "0010100110000100011111110000010100001110001101101101011001100100011011102112212211121121212121122212121112211112112122112222112222121221121212211111111111111111111", "positions_angstrom": [[4.132, 8.754, 5.772], [2.688, 8.373, 5.071], [0.887, 8.535, 14.427], [7.721, 10.191, 6.134], [8.479, 8.783, 12.033], [3.812, 10.216, 6.38], [1.936, 1.716, 5.891], [3.976, 3.037, 9.999], [4.331, 8.934, 11.966], [5.612, 3.394, 6.484], [0.353, 2.418, 7.981], [10.269, 0.332, 6.487], [8.254, 7.881, 8.308], [9.656, 2.765, 10.214], [8.756, 3.938, 7.743], [3.432, 5.638, 8.191], [9.342, 2.672, 8.574], [2.393, 1.66, 15.112], [1.409, 5.123, 12.343], [8.103, 5.229, 14.531], [3.529, 7.718, 11.327], [5.921, 4.847, 10.34], [2.674, 7.044, 17.209], [1.423, 6.223, 9.815], [0.407, 1.832, 6.442], [3.043, 1.366, 8.16], [9.001, 9.326, 8.291], [4.945, 4.82, 6.061], [0.233, 7.231, 5.392], [4.426, 6.443, 11.76], [9.237, 6.753, 5.831], [3.46, 7.858, 9.707], [8.638, 3.799, 6.116], [2.546, 6.866, 8.816], [3.883, 5.871, 6.636], [1.753, 7.31, 5.918], [1.025, 6.341, 11.414], [7.093, 4.078, 13.929], [3.921, 0.517, 10.514], [9.83, 2.774, 5.615], [2.514, 5.866, 5.74], [5.71, 3.415, 8.089], [0.675, 2.205, 12.768], [0.997, 2.357, 14.365], [7.04, 8.724, 5.915], [5.087, 5.867, 16.345], [3.945, 0.67, 13.229], [8.46, 1.379, 8.096], [5.567, 3.369, 9.71], [1.602, 1.713, 10.397], [4.424, 7.41, 6.661], [8.466, 7.346, 11.317], [5.634, 8.903, 5.11], [5.838, 5.662, 11.724], [0.211, 1.85, 11.216], [9.16, 6.843, 7.454], [8.917, 5.226, 5.403], [3.1, 1.691, 9.754], [8.021, 7.358, 9.772], [3.354, 1.25, 6.592], [6.888, 8.104, 7.436], [9.915, 6.664, 11.47], [7.098, 3.296, 5.819], [4.581, 2.198, 6.08], [8.854, 0.055, 7.246], [3.147, 5.482, 14.551], [7.854, 3.014, 13.022], [1.863, 7.658, 7.538], [5.853, 4.757, 13.059], [7.126, 6.667, 11.994], [4.586, 0.036, 11.894], [8.114, 7.74, 5.168], [9.046, 1.592, 22.875], [6.676, 1.672, 17.342], [0.366, 7.012, 14.273], [6.237, 1.59, 22.925], [9.046, 5.094, 22.873], [8.247, 0.209, 13.61], [1.307, 3.341, 21.114], [3.802, 8.59, 22.876], [5.182, 5.273, 18.965], [10.392, 8.428, 18.812], [1.384, 8.731, 17.582], [10.341, 10.339, 22.502], [7.836, 5.129, 19.27], [3.98, 3.367, 18.816], [3.797, 1.597, 22.871], [7.95, 8.563, 19.275], [7.674, 1.592, 21.402], [5.32, 0.756, 16.147], [3.838, 6.84, 20.916], [2.858, 10.271, 17.093], [9.052, 8.593, 22.876], [0.404, 0.232, 17.993], [7.858, 3.38, 17.329], [3.794, 5.094, 22.877], [6.236, 5.09, 22.926], [3.832, 3.348, 20.916], [6.629, 5.018, 17.518], [5.091, 6.841, 22.502], [3.909, 10.418, 15.047], [2.425, 5.092, 21.4], [1.234, 4.981, 17.669], [9.147, 6.789, 18.755], [4.028, 6.934, 18.792], [6.557, 3.341, 21.112], [10.344, 6.841, 22.498], [2.802, 3.557, 17.103], [0.226, 8.986, 15.92], [8.118, 1.525, 19.218], [10.406, 5.184, 19.137], [9.083, 3.34, 20.918], [9.112, 6.7, 15.344], [1.544, 1.65, 17.113], [7.674, 5.092, 21.402], [4.1, 10.292, 18.796], [9.086, 10.34, 20.918], [0.987, 5.092, 22.923], [2.0, 7.618, 11.894], [9.05, 10.19, 18.777], [0.986, 1.59, 22.929], [6.243, 8.593, 22.928], [6.56, 10.34, 21.11], [5.086, 3.342, 22.5], [5.057, 8.585, 18.443], [5.114, 8.789, 14.689], [6.562, 6.842, 21.115], [5.094, 10.34, 22.5], [1.31, 10.342, 21.114], [3.836, 10.338, 20.919], [5.319, 3.346, 17.354], [9.086, 6.843, 20.916], [2.632, 5.079, 19.207], [2.429, 8.592, 21.402], [2.423, 1.592, 21.403], [2.707, 1.665, 19.065], [5.352, 1.365, 18.876], [1.313, 6.843, 21.108], [0.171, 9.648, 13.516], [10.337, 3.34, 22.502], [0.337, 3.138, 17.735], [7.678, 8.592, 21.403], [0.993, 8.59, 22.925], [2.634, 8.661, 19.294], [9.268, 10.376, 15.254], [6.945, 9.146, 13.499], [8.148, 0.2, 16.98], [7.676, 1.533, 11.799], [10.487, 6.447, 16.967], [9.467, 9.978, 12.537], [6.193, 0.111, 12.073], [9.656, 0.622, 11.432], [2.484, 8.71, 14.763], [0.013, 1.545, 15.426], [6.201, 3.456, 15.133], [3.889, 7.157, 15.285], [1.088, 3.924, 14.739], [7.937, 6.538, 17.097], [4.324, 4.104, 15.548], [8.236, 8.39, 14.878], [6.571, 2.313, 10.363], [9.154, 3.452, 18.872], [1.765, 5.024, 13.827]]}, "structure_after_r2SCAN": {"cell_angstrom": [10.5, 10.5, 28.0], "elements": "Si O Si O O O O O O Si O O Si O O O Si O O O Si O O O Si O O O O O Si O Si Si Si Si Si Si O O O O O Si Si O O O Si O O Si O Si Si O O Si O Si O O O O Si O O O O O Si O O Hf O O O O O O O O Hf Hf O Hf O O Hf O O O O O O O O O Hf Hf Hf Hf Hf Hf Hf O Hf O O O O O Hf Hf Hf Hf O O O Hf O O O Hf O O O Hf O O O O O Hf Hf O O O O Hf O Hf O O Sc Sc O Sc O Be O O O O O Sc O O Sc O O Sc Be", "tags": "0010100110000100011111110000010100001110001101101101011001100100011011102112212211121121212121122212121112211112112122112222112222121221121212211111111111111111111", "positions_angstrom": [[4.132, 8.754, 5.772], [2.688, 8.373, 5.071], [0.823, 8.56, 14.143], [7.721, 10.191, 6.134], [8.476, 8.738, 11.852], [3.812, 10.216, 6.38], [1.936, 1.716, 5.891], [3.852, 3.148, 9.944], [3.924, 9.105, 12.011], [5.612, 3.394, 6.484], [0.353, 2.418, 7.981], [10.269, 0.332, 6.487], [8.254, 7.881, 8.308], [9.606, 2.846, 10.185], [8.756, 3.938, 7.743], [3.432, 5.638, 8.191], [9.342, 2.672, 8.574], [2.233, 1.751, 14.887], [1.331, 4.998, 12.191], [7.977, 5.077, 14.499], [3.417, 7.756, 11.367], [5.758, 4.929, 10.354], [2.678, 7.1, 16.861], [1.373, 6.203, 9.733], [0.407, 1.832, 6.442], [3.043, 1.366, 8.16], [9.001, 9.326, 8.291], [4.945, 4.82, 6.061], [0.233, 7.231, 5.392], [4.444, 6.621, 11.948], [9.237, 6.753, 5.831], [3.461, 7.814, 9.75], [8.638, 3.799, 6.116], [2.546, 6.866, 8.816], [3.883, 5.871, 6.636], [1.753, 7.31, 5.918], [0.944, 6.246, 11.312], [7.053, 3.898, 13.815], [3.891, 0.64, 10.493], [9.83, 2.774, 5.615], [2.514, 5.866, 5.74], [5.71, 3.415, 8.089], [0.528, 2.276, 12.651], [0.826, 2.447, 14.227], [7.04, 8.724, 5.915], [5.144, 5.807, 15.804], [4.154, 0.853, 13.219], [8.46, 1.379, 8.096], [5.452, 3.442, 9.693], [1.535, 1.732, 10.347], [4.424, 7.41, 6.661], [8.417, 7.267, 11.239], [5.634, 8.903, 5.11], [5.76, 5.68, 11.771], [0.127, 1.882, 11.122], [9.16, 6.843, 7.454], [8.917, 5.226, 5.403], [3.034, 1.765, 9.722], [7.92, 7.274, 9.72], [3.354, 1.25, 6.592], [6.888, 8.104, 7.436], [9.829, 6.524, 11.37], [7.098, 3.296, 5.819], [4.581, 2.198, 6.08], [8.854, 0.055, 7.246], [3.016, 5.406, 14.334], [7.883, 2.99, 12.818], [1.863, 7.658, 7.538], [5.771, 4.676, 13.044], [7.091, 6.646, 12.016], [4.537, 0.092, 11.838], [8.114, 7.74, 5.168], [8.869, 1.69, 22.549], [6.561, 1.786, 17.111], [0.295, 7.029, 14.039], [6.06, 1.688, 22.599], [8.87, 5.192, 22.546], [8.143, 0.172, 13.391], [1.13, 3.439, 20.787], [3.625, 8.688, 22.55], [5.026, 5.408, 18.552], [10.235, 8.524, 18.552], [1.235, 8.69, 17.29], [10.164, 10.437, 22.176], [7.684, 5.226, 18.968], [3.889, 3.461, 18.496], [3.62, 1.695, 22.545], [7.786, 8.64, 18.957], [7.497, 1.689, 21.076], [4.97, 0.608, 16.376], [3.661, 6.938, 20.59], [2.614, 10.259, 16.78], [8.876, 8.69, 22.55], [0.199, 0.281, 17.693], [7.76, 3.485, 17.031], [3.617, 5.192, 22.55], [6.059, 5.188, 22.6], [3.655, 3.446, 20.59], [6.548, 5.125, 17.188], [4.914, 6.939, 22.176], [3.811, 10.357, 14.888], [2.249, 5.19, 21.074], [1.157, 5.012, 17.338], [9.04, 6.883, 18.477], [3.897, 7.087, 18.528], [6.38, 3.439, 20.786], [10.167, 6.939, 22.171], [2.741, 3.644, 16.795], [0.178, 9.085, 15.609], [7.925, 1.614, 18.881], [10.262, 5.255, 18.778], [8.906, 3.438, 20.592], [9.058, 6.642, 15.089], [1.403, 1.654, 16.884], [7.497, 5.189, 21.076], [4.02, 10.465, 18.362], [8.909, 10.438, 20.592], [0.81, 5.19, 22.597], [1.884, 7.52, 11.853], [8.878, 10.26, 18.47], [0.81, 1.688, 22.603], [6.066, 8.69, 22.601], [6.383, 10.438, 20.784], [4.909, 3.439, 22.174], [4.945, 8.703, 18.211], [5.075, 8.834, 14.524], [6.385, 6.94, 20.789], [4.917, 10.437, 22.174], [1.133, 10.44, 20.788], [3.66, 10.436, 20.593], [5.24, 3.447, 17.03], [8.91, 6.94, 20.59], [2.47, 5.168, 18.902], [2.252, 8.69, 21.076], [2.246, 1.69, 21.076], [2.571, 1.724, 18.718], [5.203, 1.611, 18.706], [1.136, 6.941, 20.782], [0.136, 9.668, 13.218], [10.16, 3.438, 22.176], [0.259, 3.185, 17.505], [7.502, 8.689, 21.077], [0.816, 8.688, 22.599], [2.483, 8.729, 18.967], [9.181, 10.414, 15.034], [6.9, 9.065, 13.295], [7.961, 0.265, 16.669], [7.588, 1.463, 11.656], [10.494, 6.628, 16.703], [9.409, 9.955, 12.304], [6.142, -0.087, 11.818], [9.58, 0.635, 11.249], [2.429, 8.711, 14.47], [-0.171, 1.607, 15.225], [6.158, 3.044, 14.874], [3.823, 7.09, 14.964], [0.846, 4.019, 14.646], [7.893, 6.617, 16.81], [4.292, 4.026, 15.204], [8.208, 8.325, 14.634], [6.412, 2.373, 10.386], [9.048, 3.551, 18.565], [1.627, 5.002, 13.685]]}, "run_times": ["melt and quench of 2 cells with the learned potential PET-MAD, 64 runs (163 atoms): 2,626 to 5,977 s each on 4 vCPUs (AMD EPYC, Intel Xeon).", "r²SCAN relaxation, 128 runs (163 atoms): 97 to 1,027 s each on 16 vCPUs (AMD EPYC, Intel Xeon).", "HSE06 single point, 4 runs (163 atoms): 608 to 987 s each on 16 vCPUs (AMD EPYC, Intel Xeon)."]}